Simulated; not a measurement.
{"formula": "AgRuF7", "space_group": "P2_1/c", "property": "electric field gradients and quadrupole couplings", "method": {"name": "r²SCAN", "program": "dft", "known_error": "In our tests on 74 crystals, none a known magnet or with a U, 83 quadrupole couplings lay typically 10% from the measured ones, but small ones can be far off, and in four salts with nearly degenerate d orbitals Fe's Mössbauer splittings were mostly 1.6 to 3 times too large."}, "notes": ["The gradients are for atoms at rest. Vzz is the tensor's principal value of largest size. A coupling is the size of eQVzz/h, for the isotope's tabulated quadrupole moment Q (Stone, IAEA, INDC(NDS)-0833, 2021). A site's number counts its element's sites in the structure's order.", "The gradients are those of the magnetic state, whose order, uneven filling of the orbitals or slight distortion can give a site a gradient or an asymmetry that the structure's symmetry forbids. Where it makes a site's atoms differ, the largest is given. An NQR line leaves out the hyperfine field of that order, which would split it.", "The remaining notes are on the crystal's structure and ground state.", "r²SCAN can choose the wrong magnetic order, or give one to a crystal that really has none."], "caution": "The crystal's structure or ground state is in some doubt; see the notes after the results.", "values": {"sites": {"Ag": {"Vzz_1e21_V_per_m2": -15.1, "asymmetry": 0.17}, "Ru": {"Vzz_1e21_V_per_m2": -3.82, "asymmetry": 0.24, "Vzz_axis": "towards a neighbouring F", "isotope": "101Ru", "quadrupole_coupling_size_MHz": 42.5, "highest_NQR_line_MHz": 12.6}, "F1": {"Vzz_1e21_V_per_m2": 24.8, "asymmetry": 0.06}, "F2": {"Vzz_1e21_V_per_m2": 13.5, "asymmetry": 0.15}, "F3": {"Vzz_1e21_V_per_m2": 15.2, "asymmetry": 0.11}, "F4": {"Vzz_1e21_V_per_m2": 14.9, "asymmetry": 0.39}, "F5": {"Vzz_1e21_V_per_m2": 15.4, "asymmetry": 0.07}, "F6": {"Vzz_1e21_V_per_m2": 14.5, "asymmetry": 0.41}, "F7": {"Vzz_1e21_V_per_m2": 14.5, "asymmetry": 0.07}}}, "structure": {"cell": {"a": 8.479, "b": 5.48, "c": 12.027, "beta": 112.41}, "sites": [["Ag", "4e", 0.1489, 0.1934, 0.2188], ["Ru", "4e", 0.2839, 0.6981, 0.0587], ["F", "4e", 0.023, 0.6088, 0.7369], ["F", "4e", 0.0485, 0.7491, 0.4988], ["F", "4e", 0.2518, 0.0882, 0.4734], ["F", "4e", 0.2684, 0.5238, 0.193], ["F", "4e", 0.3018, 0.6238, 0.4353], ["F", "4e", 0.313, -0.0092, 0.1519], ["F", "4e", 0.4823, 0.1527, 0.3749]], "relaxed_in": "r²SCAN", "starting_structure": "a calculated one from the Open Quantum Materials Database"}, "ground_state": {"method": "r²SCAN", "program": "dft", "energy_above_hull_meV_per_atom": 0, "magnetic_order": "antiferromagnetic"}, "notes_on_the_results": {"notes": ["By Löwdin's projections, Ru's d orbitals hold 5.57 electrons, and dxy + dx²−y² − (dxz + dyz)/2 − dz² is −0.02, with z along the axis of Vzz. These counts move charge from anions to cations, so they compare only between sites with like neighbours, and to about 0.03 electron. A positive imbalance makes Vzz more positive, but uneven p orbitals, which aren't counted, often outweigh it.", "The remaining notes are on the crystal's structure and ground state.", "Without a U, the gap in r²SCAN of a compound with moments on an open d shell can be several times too narrow.", "The ground state leaves out spin–orbit coupling, which is strong on Ru, and can change or remove the moments, and with them the order and any gap."]}, "run_times": {"this_property": ["r²SCAN single point with electric field gradients (36 atoms, 90 k-points, spin-polarised): 95 s on 16 vCPUs (AMD EPYC).", "r²SCAN single point (36 atoms, 90 k-points, spin-polarised): 4.7 min on 16 vCPUs (Intel Xeon).", "Together these used 1.7 vCPU-hours."]}}